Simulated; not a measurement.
{"material": "amorphous In₄₇Zn₂₇Sn₂₆ oxide", "family": "amorphous oxide semiconductors", "design": {"base": "In", "second": "Sn", "second_percent": 26, "third": "Zn", "third_percent": 27, "fourth": null, "fourth_percent": 0}, "nominal_atomic_percent": {"In": 18.84, "O": 59.92, "Sn": 10.42, "Zn": 10.82}, "method": "The learned potential PET-MAD-S 1.6 cooled 6 melts of about 96 atoms (starting temperature 3500 to 3900 K) at 78 to 86 K/ps, with its pressure corrected to DFT's, to 45% of their starting temperature, and then to 300 K in a few ps. r²SCAN+rVV10 then relaxed each glass's atoms and volume at 0 K. Springs kept the hot anions from pairing. So fast a quench leaves more disorder than a real glass has, and the composition may really crystallise or unmix. VASP then calculated the cells in r²SCAN+rVV10 at one k-point, without spin. A cell counts as relaxed if no force is over 0.15 eV/Å. A learned potential proposes how the ions follow a strain or a field, and directions in which it slides are pinned. That can leave one cell's modulus a fifth too high. The moduli are Voigt's averages, an upper bound. Neighbours are counted within 1.32 times the cation's usual distance to its three nearest anions, and their means are over the cations. The mean bond length averages each kind of bond's median. The formation energy is from the elements' crystals and molecules, whose runs had their own cutoff and k-meshes, with no correction. The electrons' responses are plain r²SCAN's. ε∞ is from our DFT code, by perturbation theory on a 3×3×3 mesh, with the cells as VASP had relaxed them. The ions' part of κ is VASP's, with Born charges from a finite field at one k-point. The spectrum is VASP's, of independent electrons on a 3×3×3 mesh, with the empty bands raised by HSE06's shift. Tauc's line is fitted where α is 30,000 to 200,000 per cm, and no gap is given where it ends well below the cells' lowest transitions. The index is at 633 nm, from our DFT code's ε∞, with that spectrum's dispersion.", "check_against_measurements": {"summary": "Against measurements on dense films and bulk glasses of oxides and oxynitrides, this method's mean error, and its root-mean-square error in a change, were: density 1% low and 5% (45 cases); Young's modulus 18% low and 21% (29 cases); index 1% high and 3% (34 cases); dielectric constant κ 3% low and 37% (76 cases); Tauc gap 13% low and 23% (31 cases, and 1 with no value). Over amorphous materials of all sorts, they were 1% high and 2% for 50 bond lengths, and 1% high and 13% for 53 coordination numbers. No formation energy or thermal conductivity was compared. Those cases had ε∞ from VASP's finite field at one k-point, so the index and κ with our DFT code's ε∞ haven't been compared with measurements.", "properties": {"density": {"bar": "met", "least_change_taken_as_resolved": "12%"}, "Young's modulus": {"bar": "missed, with an error in a change of 21% (23% among films), against a bar of 11% and 64% for predicting no change", "least_change_taken_as_resolved": "26%"}, "refractive index": {"bar": "missed, with an error in a change of 4.1% among films, against a bar of 3.5% and 19% for predicting no change", "least_change_taken_as_resolved": "7%"}, "dielectric constant κ": {"bar": "missed, with an error in a change of 37% (45% among films), against a bar of 15% and 90% for predicting no change", "least_change_taken_as_resolved": "57%"}, "mean bond length": {"bar": "missed, with an error in a change of 2.7% among films, against a bar of 2% and 22% for predicting no change", "least_change_taken_as_resolved": "4%"}, "mean coordination number": {"bar": "missed, with an error in a change of 13% (15% among films), against a bar of 10% and 69% for predicting no change", "least_change_taken_as_resolved": "17%"}}}, "density_g_per_cm3": {"mean": 6.563, "standard_error": 0.053, "cells": 6}, "youngs_modulus_gpa": {"mean": 108.233, "standard_error": 4.788, "cells": 6}, "refractive_index": {"mean": 2.197, "standard_error": 0.009, "cells": 4}, "static_dielectric_constant": {"mean": 16.231, "standard_error": 0.555, "cells": 4}, "mean_coordination": {"mean": 5.357, "standard_error": 0.032, "cells": 6}, "mean_bond_length_angstrom": {"mean": 2.096, "standard_error": 0.003, "cells": 6}, "formation_energy_ev_per_atom": {"mean": -1.728, "standard_error": 0.004, "cells": 6}, "reuss_lower_bound_on_youngs_modulus_gpa": 92.925, "neighbours": {"In": {"O": {"number": 5.639, "median_distance_angstrom": 2.158}}, "O": {"In": {"number": 1.77, "median_distance_angstrom": 2.158}, "Sn": {"number": 1.006, "median_distance_angstrom": 2.066}, "Zn": {"number": 0.805, "median_distance_angstrom": 1.997}}, "Sn": {"O": {"number": 5.767, "median_distance_angstrom": 2.066}}, "Zn": {"O": {"number": 4.468, "median_distance_angstrom": 1.997}}}, "notes_on_the_results": {"remarks": ["HSE06's highest filled and lowest empty levels at Γ, which may be a defect's, lie 2.02, 1.79, 1.97, 2.06 eV apart in the cells. It puts the six levels on each side of the gap 1.15 eV further apart, on average, than r²SCAN does.", "No Tauc gap is given, since the fitted line ends below the cells' lowest transitions.", "The cells' own indices are 2.186, 2.178, 2.216, 2.208, and those cells' mean density is 6.618 g/cm³.", "These cells' mean spectrum absorbs at the index's wavelength (α is about 1,000 cm⁻¹), so that figure is the real part."]}, "run_times": ["r²SCAN response to a field in our DFT code, 4 runs (95 to 97 atoms): 28 to 34 s each on one H100."]}